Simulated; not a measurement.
{"formula": "Ba4P2O", "space_group": "I4mm", "property": "Bader charges", "method": {"name": "r²SCAN+rVV10, with Bader's analysis of the density", "program": "our DFT code", "known_error": "In our tests on over 100 crystals, our DFT code's and VASP's mean charges of an element differed by 0.01 e in the median, and by about 0.3 e at most, in perchlorates, where our DFT code's match a calculation with all the electrons."}, "notes": ["Sites are numbered by element in the order of the structure's list, and are given only where an element's atoms differ by 0.05 e or more.", "A Bader charge is not an oxidation state: in a salt it's usually smaller, and in an alloy it also counts how the atoms share the space.", "Our own script averages the atoms' charges, and gives any maximum of the density on a bond between two like atoms of a non-metal or metalloid to those atoms."], "caution": "The crystal's structure or ground state is in some doubt; see the notes after the results.", "structure": {"cell": {"a": 5.062, "c": 17.093}, "sites": [["Ba", "2a", 0, 0, 0], ["Ba", "2a", 0, 0, 0.3576], ["Ba", "4b", 0, 0.5, 0.1752], ["P", "2a", 0, 0, 0.539], ["P", "2a", 0, 0, 0.8088], ["O", "2a", 0, 0, 0.1551]], "relaxed_in": "r²SCAN+rVV10", "starting_structure": "a guess, made by putting other elements into another crystal's structure, and relaxing or resizing it with learned potentials"}, "values": {"mean_charges_e": {"Ba": 1.34, "P": -1.94, "O": -1.47}, "charges_of_unlike_sites_e": {"Ba1": 1.37, "Ba2": 1.32, "Ba3": 1.33}, "mean_basin_volumes_Å3": {"Ba": 28.4, "P": 45.1, "O": 15.3}}, "ground_state": {"method": "r²SCAN+rVV10", "program": "our DFT code", "energy_above_hull_meV_per_atom": 9, "magnetic_order": "none"}, "notes_on_the_results": {"notes": ["The remaining notes are on the crystal's structure and ground state.", "The crystal lies 9 meV per atom above another structure of this formula, one from the Materials Project in space group Cmce.", "At its size, the gap in r²SCAN+rVV10 is typically 20 to 40% too narrow, by our tests, and can be under half the real one."]}, "run_times": {"this_property": ["Our DFT code, r²SCAN+rVV10 single point with Bader charges (7 atoms, 243 k-points): 19 s on 4 vCPUs (AMD EPYC)."]}}